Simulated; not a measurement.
{"series": "Capture at the levels of La_Hf–Li_i in monoclinic HfO₂", "what_changes": "the charge", "about": "These values are gathered from the members' own records, and the series may have further members that aren't given here. A pair of members is compared in the methods that have both. The methods disagree on it if two put it in opposite orders, each by more than any stated margin, and it's otherwise too close to tell if one is within that margin. Signs are counted likewise. A percentage is null where the mean size is within the margin. Agreement between methods doesn't show that they're right.", "quantities": [{"quantity": "the level above the valence band, in eV", "methods_and_checks": ["DFT, in supercells of 120 to 224 sites, with the screened hybrid HSE06, r²SCAN with 1/ε∞ of exact exchange (DD-r²SCAN), the middle-range hybrid HISS and plain r²SCAN. Each has its own band edges and its own curves, along the line between the two charges' minima. A small v is a vacancy. HSE06's levels passed their lab check, missing 55 measured ones, mostly in Si, Ge and GaN, by 0.13 eV on average (10% of the gap), while HISS's and r²SCAN's failed it. HSE06's differences within a host missed by 0.14 eV, nearly their own mean size, its only three in oxides were about 0.4 eV too shallow, and no gate oxide or silicon nitride was checked."], "members": [{"member": "(+2/+1)", "note": "Its own record has further notes.", "HSE06": 0.26, "DD-r²SCAN": 0.75, "HISS": 0.78}, {"member": "(+1/0)", "HSE06": 0.64, "DD-r²SCAN": 1.11, "HISS": 1.08, "r²SCAN": 0.04}, {"member": "(0/-1)", "note": "It's outside the gap in r²SCAN.", "HSE06": 5.6, "DD-r²SCAN": 6.11, "HISS": 6.36, "r²SCAN": 4.75}, {"member": "(-1/-2)", "note": "Its own record has further notes. It's outside the gap in r²SCAN.", "HSE06": 5.61, "DD-r²SCAN": 6.14, "HISS": 6.37, "r²SCAN": 4.76}], "agreement": {"margin": 0.03, "all methods": {"on_each_member's_sign": {"agree": 4, "disagree": 0}, "on_each_pair's_order": {"agree": 5, "disagree": 0}}, "DD-r²SCAN against HSE06": {"on_each_member's_sign": {"agree": 4, "disagree": 0}, "on_each_pair's_order": {"agree": 5, "disagree": 0}, "mean_difference": 0.5, "mean_absolute_difference_as_percent_of_the_mean_size": 16.5}, "HISS against HSE06": {"on_each_member's_sign": {"agree": 4, "disagree": 0}, "on_each_pair's_order": {"agree": 5, "disagree": 0}, "mean_difference": 0.62, "mean_absolute_difference_as_percent_of_the_mean_size": 20.5, "mean_absolute_difference_in_changes_between_members_as_percent_of_their_mean_size": 5.7}, "r²SCAN against HSE06": {"on_each_member's_sign": {"agree": 3, "disagree": 0}, "on_each_pair's_order": {"disagree": 0}, "mean_difference": -0.767, "mean_absolute_difference_as_percent_of_the_mean_size": 19.4, "mean_absolute_difference_in_changes_between_members_as_percent_of_their_mean_size": 5.0}}}, {"quantity": "the mean of the two charges' relaxation energies, in eV", "methods_and_checks": ["DFT, in supercells of 120 to 224 sites, with the screened hybrid HSE06, r²SCAN with 1/ε∞ of exact exchange (DD-r²SCAN), the middle-range hybrid HISS and plain r²SCAN. Each has its own band edges and its own curves, along the line between the two charges' minima. A small v is a vacancy. These missed their lab check: 20 in HSE06, mostly in GaN, were too large by 0.17 eV on average (53% of their mean), as an offset and not a factor, though changes within a host were good to 28%."], "members": [{"member": "(+2/+1)", "note": "Its own record has further notes. HSE06's, DD-r²SCAN's and HISS's rest on an extended curve.", "HSE06": 1.16, "DD-r²SCAN": 1.31, "HISS": 1.41}, {"member": "(+1/0)", "note": "HSE06's, DD-r²SCAN's and r²SCAN's rest on an extended curve.", "HSE06": 1.4, "DD-r²SCAN": 1.49, "HISS": 1.56}, {"member": "(0/-1)", "note": "HSE06's, DD-r²SCAN's, HISS's and r²SCAN's rest on an extended curve.", "HSE06": 0.88, "HISS": 1.02}, {"member": "(-1/-2)", "note": "Its own record has further notes. HSE06's, HISS's and r²SCAN's rest on an extended curve.", "HSE06": 0.83, "DD-r²SCAN": 0.86, "HISS": 0.92, "r²SCAN": 0.71}]}, {"quantity": "the classical barrier to capturing an electron, in eV, where the level is in the gap and the curves give one under 2.5", "methods_and_checks": ["DFT, in supercells of 120 to 224 sites, with the screened hybrid HSE06, r²SCAN with 1/ε∞ of exact exchange (DD-r²SCAN), the middle-range hybrid HISS and plain r²SCAN. Each has its own band edges and its own curves, along the line between the two charges' minima. A small v is a vacancy. These missed their lab check: half of 16 in HSE06 were 0.12 to 2.3 eV where the measured activation energy is under 0.09, so a high one doesn't show that the real capture is slow."], "members": [{"member": "(+2/+1)", "note": "Its own record has further notes. HSE06's is over 2.5."}, {"member": "(+1/0)"}, {"member": "(0/-1)", "note": "HSE06's, DD-r²SCAN's and HISS's rest on an extended curve.", "DD-r²SCAN": 0.06}, {"member": "(-1/-2)", "note": "Its own record has further notes.", "DD-r²SCAN": 0.05}]}, {"quantity": "the classical barrier to capturing a hole, in eV, where the level is in the gap and the curves give one under 2.5", "methods_and_checks": ["DFT, in supercells of 120 to 224 sites, with the screened hybrid HSE06, r²SCAN with 1/ε∞ of exact exchange (DD-r²SCAN), the middle-range hybrid HISS and plain r²SCAN. Each has its own band edges and its own curves, along the line between the two charges' minima. A small v is a vacancy. These missed their lab check: half of 16 in HSE06 were 0.12 to 2.3 eV where the measured activation energy is under 0.09, so a high one doesn't show that the real capture is slow."], "members": [{"member": "(+2/+1)", "note": "Its own record has further notes. HSE06's, DD-r²SCAN's and HISS's rest on an extended curve.", "DD-r²SCAN": 0.05, "HISS": 0.07}, {"member": "(+1/0)", "note": "HSE06's, DD-r²SCAN's and r²SCAN's rest on an extended curve.", "HSE06": 0.08, "DD-r²SCAN": 0.01, "HISS": 0.03}, {"member": "(0/-1)", "note": "HSE06's is over 2.5."}, {"member": "(-1/-2)", "note": "Its own record has further notes. HSE06's is over 2.5."}]}]}